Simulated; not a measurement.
{"material": "amorphous Zn₀.₈Ta₀.₂O₁.₃ on Si", "family": "amorphous insulators on silicon, germanium and other cubic channels", "design": {"channel": "Si", "host": "Zn", "guest": "Ta", "share": 0.2, "nitrogen": 0}, "what": "one cell of amorphous Zn₀.₈Ta₀.₂O₁.₃", "formula": "Ta10Zn40O65", "method": "Quenched from the melt with the learned potential PET-MAD, which also gave the vibrations, and relaxed with its cell in r²SCAN (our DFT code). The gap with vibrations is from one snapshot, so its difference from the gap at rest is noisy. A gap is at Γ. It passes over one filled level for every 20 anions, and up to as many empty ones that are spread over fewer than ten atoms. The optical permittivity is from r²SCAN in VASP.", "check_against_measurements": {"summary": "This method failed its check, against internal photoemission from one group on 12 channels and photoemission from seven groups on silicon. Between channels, a change in the insulator's conduction edge over the channel's valence edge was 0.68 eV off (root mean square), where 0.5 was allowed and predicting no change gives 0.70. A change of insulator was 0.69 eV off for electrons, against 0.64, and 0.87 for holes, against 0.92. Without silica, both were about twice as far off as predicting no change. Against internal photoemission, the conduction edges of insulators other than silica lay 0.5 eV too low on silicon, on average, and 0.5 eV too high on germanium. Barriers for holes were 0.7 eV too high on average, and Al₂O₃'s and HfO₂'s on silicon 0.9 to 2.3 eV too high. Nine of the alloy channels weren't compared, SiGe among them. The channel's gap, which the barrier for electrons subtracts, is unchecked, as are the density, the permittivity and the bonds.", "properties": {}}, "caveats": ["By our own rule, a cell is partly crystallised if its cations' strongest Bragg peak is over half a perfect crystal's. Glassy ones have 0.15 to 0.4 of it, and some lie between.", "The hybrid's gaps of these glasses can miss those of real films by about 2 eV either way. Silica's is 9.9 eV against a measured 8.9 (Afanas'ev and Stesmans, 2000)."], "quench_ps": 15.9, "partly_crystallised": false, "density_g_cm3": 6.154, "optical_permittivity_zz": 3.92, "gap_ev": {"r2scan": 2.402, "hse06": 3.628, "dielectric_dependent_pbe0": 4.414, "dielectric_dependent_pbe0_with_vibrations": 4.339}, "cations": {"Ta": {"anions_around": 5.7, "median_bond_angstrom": 1.936}, "Zn": {"anions_around": 4.0, "median_bond_angstrom": 1.98}}, "largest_force_left_ev_angstrom": 0.033, "structure_from_learned_potential": {"lattice_angstrom": [[11.418, 0.0, 0.0], [0.0, 11.418, 0.0], [0.0, 0.0, 11.418]], "sites_fractional": [["Ta", 0.0911, 0.9547, 0.8939], ["O", 0.4367, 0.7686, 0.5713], ["O", 0.71, 0.3588, 0.8248], ["O", 0.293, 0.5157, 0.5249], ["O", 0.3763, 0.6596, 0.9355], ["O", 0.5154, 0.1157, 0.7669], ["Ta", 0.8259, 0.0101, 0.9969], ["Ta", 0.5679, 0.7474, 0.688], ["O", 0.7257, 0.743, 0.7456], ["Zn", 0.5011, 0.5477, 0.885], ["O", 0.2174, 0.7192, 0.349], ["O", 0.0666, 0.3297, 0.3891], ["Zn", 0.3014, 0.8594, 0.279], ["Zn", 0.6731, 0.0461, 0.717], ["Zn", 0.2857, 0.2789, 0.8772], ["O", 0.2826, 0.2543, 0.7122], ["O", 0.0369, 0.5742, 0.4158], ["Zn", 0.3581, 0.1534, 0.3789], ["Zn", 0.6464, 0.8783, 0.1747], ["O", 0.5037, 0.8185, 0.8266], ["Zn", 0.339, 0.3614, 0.5952], ["Ta", 0.2809, 0.0892, 0.1262], ["O", 0.1968, 0.9604, 0.1955], ["O", 0.481, 0.1072, 0.4952], ["Ta", 0.4379, 0.4367, 0.3347], ["Zn", 0.5744, 0.497, 0.5918], ["O", 0.9788, 0.1423, 0.5261], ["O", 0.333, 0.7687, 0.1349], ["O", 0.3831, 0.9988, 0.0074], ["O", 0.8904, 0.6271, 0.0831], ["O", 0.0823, 0.9112, 0.4493], ["O", 0.8995, 0.7525, 0.5309], ["Zn", 0.3686, 0.1172, 0.688], ["O", 0.1621, 0.549, 0.8088], ["Zn", 0.7303, 0.2435, 0.9503], ["Zn", 0.6523, 0.7565, 0.9261], ["O", 0.0335, 0.3572, 0.1116], ["O", 0.2128, 0.1098, 0.4602], ["O", 0.9282, 0.497, 0.8743], ["Zn", 0.0043, 0.5118, 0.0534], ["Zn", 0.8236, 0.8514, 0.3971], ["O", 0.152, 0.0825, 0.9857], ["Zn", 0.5733, 0.2433, 0.5321], ["O", 0.9466, 0.0598, 0.8813], ["O", 0.7484, 0.996, 0.405], ["O", 0.7126, 0.1872, 0.6077], ["Zn", 0.1939, 0.3422, 0.1719], ["Ta", 0.4625, 0.9395, 0.5224], ["O", 0.5472, 0.8318, 0.052], ["O", 0.461, 0.6016, 0.3531], ["Ta", 0.0737, 0.1625, 0.3908], ["Zn", 0.028, 0.9307, 0.2188], ["Zn", 0.543, 0.2913, 0.8026], ["Zn", 0.9069, 0.2892, 0.1889], ["O", 0.6394, 0.6474, 0.5411], ["Zn", 0.7865, 0.3225, 0.6753], ["O", 0.4346, 0.8911, 0.3706], ["O", 0.1116, 0.0053, 0.7375], ["Zn", 0.1674, 0.9737, 0.5772], ["Zn", 0.3466, 0.6745, 0.4661], ["Zn", 0.6192, 0.6601, 0.3669], ["O", 0.1532, 0.5967, 0.0437], ["Zn", 0.8181, 0.076, 0.528], ["O", 0.1217, 0.3241, 0.8937], ["O", 0.9721, 0.0856, 0.2797], ["O", 0.4059, 0.1034, 0.2266], ["O", 0.5137, 0.5937, 0.7237], ["O", 0.3974, 0.4145, 0.9135], ["O", 0.9405, 0.276, 0.7441], ["O", 0.6436, 0.5925, 0.9557], ["O", 0.7702, 0.5625, 0.3469], ["O", 0.2715, 0.4738, 0.253], ["O", 0.8643, 0.1943, 0.0421], ["O", 0.7924, 0.2683, 0.2984], ["O", 0.8383, 0.9882, 0.6772], ["Zn", 0.7637, 0.508, 0.8938], ["Zn", 0.9641, 0.1058, 0.7075], ["O", 0.3524, 0.3189, 0.4195], ["Zn", 0.7892, 0.1009, 0.2846], ["Zn", 0.5202, 0.0708, 0.9339], ["Zn", 0.9203, 0.7591, 0.993], ["O", 0.07, 0.4464, 0.6281], ["O", 0.7459, 0.0138, 0.1451], ["Zn", 0.1868, 0.5789, 0.6445], ["Zn", 0.2707, 0.5218, 0.9444], ["O", 0.501, 0.3919, 0.1977], ["O", 0.5756, 0.3952, 0.4315], ["O", 0.5624, 0.2345, 0.9715], ["O", 0.6015, 0.9128, 0.6121], ["O", 0.2227, 0.8476, 0.9185], ["O", 0.9605, 0.7906, 0.2967], ["O", 0.7806, 0.8535, 0.9679], ["O", 0.9995, 0.8018, 0.843], ["Ta", 0.0643, 0.7452, 0.4464], ["Zn", 0.2371, 0.6354, 0.1894], ["O", 0.5067, 0.3537, 0.6493], ["O", 0.1474, 0.729, 0.5873], ["Zn", 0.1332, 0.697, 0.887], ["O", 0.1814, 0.1873, 0.2371], ["Zn", 0.846, 0.6658, 0.2374], ["O", 0.8118, 0.4371, 0.5498], ["Zn", 0.8697, 0.8239, 0.699], ["Zn", 0.1757, 0.4726, 0.3995], ["Zn", 0.0297, 0.2111, 0.9876], ["Ta", 0.3927, 0.8147, 0.9889], ["O", 0.2998, 0.25, 0.0492], ["O", 0.3318, 0.9692, 0.6197], ["O", 0.9837, 0.921, 0.0476], ["O", 0.7033, 0.0628, 0.8973], ["Ta", 0.0327, 0.407, 0.7842], ["Zn", 0.8061, 0.6101, 0.5168], ["O", 0.7082, 0.7761, 0.2853], ["Zn", 0.9692, 0.4291, 0.4908], ["Zn", 0.7406, 0.4012, 0.3792], ["Zn", 0.456, 0.3265, 0.0563]]}, "structure_after_r2scan": {"lattice_angstrom": [[11.399, -0.063, 0.068], [-0.063, 11.478, -0.012], [0.068, -0.012, 11.27]], "sites_fractional": [["Ta", 0.0885, 0.9555, 0.8935], ["O", 0.4472, 0.7745, 0.5535], ["O", 0.711, 0.3585, 0.8287], ["O", 0.2974, 0.5147, 0.5279], ["O", 0.3708, 0.6619, 0.9329], ["O", 0.5164, 0.1139, 0.7667], ["Ta", 0.8206, 0.0044, 0.0037], ["Ta", 0.5683, 0.7507, 0.686], ["O", 0.7227, 0.7417, 0.7429], ["Zn", 0.4946, 0.5502, 0.8797], ["O", 0.2248, 0.724, 0.3532], ["O", 0.0641, 0.3305, 0.3887], ["Zn", 0.3139, 0.8594, 0.2796], ["Zn", 0.6763, 0.0479, 0.7201], ["Zn", 0.2876, 0.2792, 0.8734], ["O", 0.2857, 0.2458, 0.7086], ["O", 0.0465, 0.5737, 0.4119], ["Zn", 0.3598, 0.1565, 0.3805], ["Zn", 0.61, 0.889, 0.2084], ["O", 0.5032, 0.82, 0.8283], ["Zn", 0.3412, 0.3583, 0.5954], ["Ta", 0.2796, 0.09, 0.1253], ["O", 0.2024, 0.9609, 0.2032], ["O", 0.4908, 0.1101, 0.4857], ["Ta", 0.4404, 0.4372, 0.3299], ["Zn", 0.568, 0.4998, 0.5923], ["O", 0.9788, 0.1402, 0.5279], ["O", 0.3296, 0.7673, 0.1345], ["O", 0.3799, 0.9998, 0.0059], ["O", 0.8807, 0.6249, 0.0768], ["O", 0.0878, 0.9073, 0.4502], ["O", 0.9004, 0.7511, 0.5326], ["Zn", 0.374, 0.1111, 0.6815], ["O", 0.16, 0.5482, 0.8126], ["Zn", 0.7321, 0.2411, 0.9528], ["Zn", 0.645, 0.7551, 0.9418], ["O", 0.0304, 0.3599, 0.1121], ["O", 0.2112, 0.1133, 0.4577], ["O", 0.9259, 0.4929, 0.8756], ["Zn", 0.9988, 0.513, 0.0538], ["Zn", 0.823, 0.8504, 0.394], ["O", 0.1486, 0.0818, 0.9894], ["Zn", 0.5789, 0.247, 0.5316], ["O", 0.9445, 0.0548, 0.8828], ["O", 0.74, 0.9913, 0.4073], ["O", 0.7152, 0.188, 0.6084], ["Zn", 0.1916, 0.3434, 0.1676], ["Ta", 0.4805, 0.9415, 0.5056], ["O", 0.5411, 0.8373, 0.0598], ["O", 0.4637, 0.6001, 0.349], ["Ta", 0.0722, 0.1647, 0.3889], ["Zn", 0.0325, 0.9288, 0.2233], ["Zn", 0.5474, 0.2875, 0.8028], ["Zn", 0.9052, 0.2885, 0.1914], ["O", 0.6406, 0.6455, 0.541], ["Zn", 0.7898, 0.323, 0.6773], ["O", 0.4691, 0.8973, 0.3424], ["O", 0.1167, 0.0073, 0.7363], ["Zn", 0.1731, 0.9784, 0.5739], ["Zn", 0.3498, 0.6707, 0.4656], ["Zn", 0.6229, 0.6564, 0.3648], ["O", 0.148, 0.5987, 0.0489], ["Zn", 0.8179, 0.0747, 0.5261], ["O", 0.1227, 0.3213, 0.8926], ["O", 0.9689, 0.0811, 0.2835], ["O", 0.4054, 0.1121, 0.224], ["O", 0.4991, 0.6018, 0.7178], ["O", 0.3924, 0.4176, 0.9154], ["O", 0.9405, 0.2735, 0.7473], ["O", 0.6368, 0.5909, 0.9545], ["O", 0.7743, 0.5615, 0.3469], ["O", 0.2741, 0.4725, 0.2501], ["O", 0.8635, 0.1904, 0.0464], ["O", 0.7929, 0.2645, 0.3059], ["O", 0.8386, 0.9871, 0.6763], ["Zn", 0.7619, 0.5092, 0.8987], ["Zn", 0.9646, 0.1048, 0.7078], ["O", 0.3506, 0.321, 0.4174], ["Zn", 0.7858, 0.098, 0.2848], ["Zn", 0.5212, 0.0702, 0.9364], ["Zn", 0.9174, 0.7592, 0.9921], ["O", 0.0726, 0.4424, 0.6274], ["O", 0.7332, 0.009, 0.1489], ["Zn", 0.1892, 0.5763, 0.6465], ["Zn", 0.2667, 0.5228, 0.951], ["O", 0.5091, 0.3955, 0.1927], ["O", 0.5749, 0.3966, 0.4308], ["O", 0.5619, 0.2335, 0.9729], ["O", 0.6044, 0.9164, 0.613], ["O", 0.2195, 0.8491, 0.9206], ["O", 0.9621, 0.7878, 0.2985], ["O", 0.7782, 0.8518, 0.9615], ["O", 0.9993, 0.8024, 0.8418], ["Ta", 0.0654, 0.7439, 0.4514], ["Zn", 0.2326, 0.6366, 0.1945], ["O", 0.508, 0.3546, 0.6519], ["O", 0.1436, 0.7253, 0.5945], ["Zn", 0.1342, 0.6987, 0.8865], ["O", 0.1746, 0.1878, 0.2331], ["Zn", 0.8438, 0.6693, 0.2341], ["O", 0.8133, 0.4386, 0.5518], ["Zn", 0.8689, 0.8246, 0.7014], ["Zn", 0.1809, 0.4661, 0.4018], ["Zn", 0.0283, 0.2101, 0.989], ["Ta", 0.3903, 0.8163, 0.9872], ["O", 0.2983, 0.2499, 0.0474], ["O", 0.3422, 0.9689, 0.5967], ["O", 0.9794, 0.9199, 0.0522], ["O", 0.7029, 0.0627, 0.9003], ["Ta", 0.033, 0.4054, 0.7858], ["Zn", 0.8062, 0.6098, 0.5194], ["O", 0.7073, 0.7761, 0.283], ["Zn", 0.9696, 0.4349, 0.489], ["Zn", 0.7421, 0.4016, 0.3801], ["Zn", 0.4539, 0.327, 0.0551]]}, "run_times": ["r²SCAN and HSE06 on the channel's crystal in our DFT code (8 atoms): 26 s on 16 vCPUs (Intel Xeon).", "melt, quench and vibrations of the glass with PET-MAD, 6 runs (115 atoms): 2,824 to 3,117 s each on 4 vCPUs (AMD EPYC).", "r²SCAN relaxation of the glass in our DFT code, 6 runs (115 atoms): 147 to 1,244 s each on 16 vCPUs (AMD EPYC, Intel Xeon).", "levels of the glass in our DFT code, once with HSE06 and twice with dielectric-dependent PBE0, 6 runs (115 atoms): 307 to 850 s each on 16 vCPUs (AMD EPYC, Intel Xeon).", "melt and quench of the insulator on the channel with PET-MAD, 10 runs (242 atoms): 612 to 1,762 s each on 16 vCPUs (AMD EPYC, Intel Xeon).", "r²SCAN relaxation of the stack in our DFT code, 10 runs (242 atoms): 184 to 852 s each on 16 vCPUs (AMD EPYC, Intel Xeon)."]}